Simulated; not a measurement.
{"formula": "LiCuUS4", "space_group": "Imm2", "property": "magnetic ground state among collinear orders", "method": {"name": "r²SCAN", "program": "dft", "known_error": "On compounds of Ce, Yb and the actinides in our tests, it told rightly whether a magnet has a net moment or is an antiferromagnet in 29 of 41, and gave moments to 30 of 43 that have no magnetic order. Its competing phases and elements may have used any of our builds. Put on one zero, their energies agreed within 0.13 meV per atom in nine of ten, but about one magnetic run in fifty ended in another state."}, "notes": ["The moments are spins alone, and a site's is that within a sphere whose radius is about 0.4 of its atom's shortest bond.", "A label such as S4 counts that element's sites, in the structure's order.", "The values with spin–orbit coupling rest on a further run, with no atom moved and the spins started along c. All the others leave it out. A small change in an actinide's spin doesn't show that the coupling matters little.", "A partly filled 5f shell has several states in r²SCAN, and a calculation can end in one that is up to 0.1 eV per atom above the lowest, with another gap and another ranking of the magnetic orders. An order of the 5f electrons can distort a crystal far more here than it really does: in our tests it strained a cubic one by 3.5%.", "The moments on uranium are the spins alone, without the orbital moment, which opposes the spin and is usually as large or larger. The real moments on uranium, and their order, may be quite different, or they may vanish.", "r²SCAN puts the filled 5f levels of uranium too high and the empty ones too low, so the real gap may be much wider than r²SCAN's."], "caution": "Some of these results are doubtful; see the notes after them.", "structure": {"cell": {"a": 7.003, "b": 8.03, "c": 10.357}, "sites": [["Li", "2a", 0, 0, 0], ["Li", "2b", 0, 0.5, 0.4024], ["Cu", "4c", 0.2472, 0, 0.4399], ["U", "4d", 0, 0.2492, 0.7041], ["S", "4c", 0.236, 0, 0.7447], ["S", "4c", 0.2618, 0, 0.1672], ["S", "4d", 0, 0.1928, 0.4526], ["S", "4d", 0, 0.3091, 0.9529]], "relaxed_in": "r²SCAN", "starting_structure": "a calculated one from the Alexandria database"}, "values": {"magnetic_order": "antiferromagnetic", "kind_of_order_is_decided_in_this_method": true, "net_moment_μB_per_formula_unit": 0.0, "site_moments_μB": {"Cu": [0.36, -0.36], "U": [1.23, -1.23], "S4": [0.05, -0.05], "S3": [0.1, -0.1], "S1": [0.07, -0.07]}, "with_spin_orbit": {"sizes_of_spin_moments_μB": {"Cu": 0.36, "U": 1.11}}, "without_it_on_the_same_k_points": {"sizes_of_spin_moments_μB": {"Cu": 0.36, "U": 1.23}}, "list_of_orders": [{"order": "spins opposed in half of the Cu–Cu pairs at 3.51 Å, 3/4 of the Cu–U pairs at 3.73 Å and half of the U–U pairs at 6.29 Å", "energy_meV_per_magnetic_atom": -15.8}, {"order": "the ground state's order (spins opposed in half of the Cu–Cu pairs at 3.51 Å, 1/4 of the Cu–U pairs at 3.73 Å and half of the U–U pairs at 6.29 Å)", "energy_meV_per_magnetic_atom": -14.9}, {"order": "spins opposed in all of the Cu–Cu pairs at 3.51 Å, half of the Cu–U pairs at 3.73 Å and all of the U–U pairs at 6.29 Å", "energy_meV_per_magnetic_atom": -3.3}, {"order": "Cu opposed to U (spins opposed in none of the Cu–Cu pairs at 3.51 Å, all of the Cu–U pairs at 3.73 Å and none of the U–U pairs at 6.29 Å)", "energy_meV_per_magnetic_atom": -2.5}, {"order": "parallel spins", "energy_meV_per_magnetic_atom": 0}]}, "ground_state": {"method": "r²SCAN", "program": "dft", "energy_above_hull_meV_per_atom": 87}, "notes_on_the_results": {"notes": ["By their coarse meshes of k-points, the list's energies can be several meV off.", "The crystal's relaxation began in space group Imma with 14 atoms in the primitive cell, and didn't keep that symmetry.", "Spins are parallel out to 3.46 Å, and opposed in all of the Cu–Cu pairs at 3.54 Å and in half of the Cu–U pairs at 3.63 Å. The spins form (1 −1 0) layers 2.7 Å apart, two up and two down.", "This is the lowest state found from 12 collinear starts. The list's distances and energies, per Cu or U atom, are from rougher runs with fewer k-points, on the structure relaxed from parallel spins. With the two compared states relaxed and with the full k-points, this state lies 16.8 meV per Cu or U atom below parallel spins. The order that is lowest in the list has no final run to set against this one, so the pattern of the opposed spins is in doubt. The list leaves out further states, from −2.9 up. In the list, the states at −2.5 and 0 are metals."]}}